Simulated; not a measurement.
{"series": "Capture at the (+1/0) level of defects on a site of Ti in rutile TiO₂", "what_changes": "the atom that is put in", "about": "These values are gathered from the members' own records, and the series may have further members that aren't given here. A pair of members is compared in the methods that have both. The methods disagree on it if two put it in opposite orders, each by more than any stated margin, and it's otherwise too close to tell if one is within that margin. Signs are counted likewise. A percentage is null where the mean size is within the margin. Agreement between methods doesn't show that they're right.", "quantities": [{"quantity": "the level above the valence band, in eV", "methods_and_checks": ["DFT, in supercells of 120 to 224 sites, with the screened hybrid HSE06, r²SCAN with 1/ε∞ of exact exchange (DD-r²SCAN), the middle-range hybrid HISS and plain r²SCAN. Each has its own band edges and its own curves, along the line between the two charges' minima. A small v is a vacancy. HSE06's levels passed their lab check, missing 55 measured ones, mostly in Si, Ge and GaN, by 0.13 eV on average (10% of the gap), while HISS's and r²SCAN's failed it. HSE06's differences within a host missed by 0.14 eV, nearly their own mean size, its only three in oxides were about 0.4 eV too shallow, and no gate oxide or silicon nitride was checked."], "members": [{"member": "Al_Ti", "note": "Its own record has further notes.", "DD-r²SCAN": 0.41, "HISS": 0.87}, {"member": "V_Ti", "note": "Its own record has further notes.", "DD-r²SCAN": 1.74}, {"member": "Cr_Ti", "note": "Its own record has further notes.", "HSE06": 0.78, "r²SCAN": 0.53}, {"member": "Mn_Ti", "note": "Its own record has further notes."}, {"member": "Fe_Ti", "note": "+1 is never the stable charge. Its own record has further notes.", "HSE06": 0.37, "DD-r²SCAN": 0.5, "HISS": 0.46, "r²SCAN": 0.37}, {"member": "Co_Ti", "note": "+1 is never the stable charge. Its own record has further notes. It's outside the gap in r²SCAN.", "HSE06": 0.49, "DD-r²SCAN": 0.5, "r²SCAN": -0.05}, {"member": "Ni_Ti", "note": "+1 is never the stable charge. Its own record has further notes. The search for starts, in HSE06 or r²SCAN, met a state well under its own lowest Ni_Ti(0), at this charge or another, in which the host had rearranged further or another defect had formed. That state wasn't taken as a start.", "HSE06": 0.39, "DD-r²SCAN": 0.46, "HISS": 0.87}, {"member": "Cu_Ti", "note": "Its own record has further notes. The search for starts, in HSE06 or r²SCAN, met a state well under its own lowest Cu_Ti(+1), at this charge or another, in which the host had rearranged further or another defect had formed. That state wasn't taken as a start. The search for starts, in HSE06 or r²SCAN, met a state well under its own lowest Cu_Ti(0), at this charge or another, in which the host had rearranged further or another defect had formed. That state wasn't taken as a start.", "DD-r²SCAN": 0.48, "HISS": 0.93}, {"member": "Ga_Ti", "note": "Its own record has further notes."}, {"member": "Mo_Ti", "note": "Its own record has further notes.", "HSE06": 2.55, "DD-r²SCAN": 2.52, "HISS": 2.83, "r²SCAN": 1.89}, {"member": "Tc_Ti", "note": "Its own record has further notes.", "DD-r²SCAN": 1.43, "HISS": 1.62, "r²SCAN": 0.97}, {"member": "Ru_Ti", "note": "Its own record has further notes.", "HSE06": 1.58, "DD-r²SCAN": 1.71, "HISS": 1.82, "r²SCAN": 1.15}, {"member": "Pd_Ti", "note": "Its own record has further notes.", "HSE06": 0.37, "DD-r²SCAN": 0.41}, {"member": "Ag_Ti", "note": "Its own record has further notes. The search for starts, in HSE06 or r²SCAN, met a state well under its own lowest Ag_Ti(+1), at this charge or another, in which the host had rearranged further or another defect had formed. That state wasn't taken as a start.", "HISS": 0.95, "r²SCAN": 0.24}, {"member": "Ta_Ti", "note": "Its own record has further notes.", "HSE06": 3.13, "DD-r²SCAN": 3.16, "HISS": 3.41}, {"member": "W_Ti", "note": "Its own record has further notes.", "HSE06": 3.13, "DD-r²SCAN": 3.16, "HISS": 3.38}, {"member": "Re_Ti", "note": "Its own record has further notes.", "HSE06": 2.33, "DD-r²SCAN": 2.31, "HISS": 2.68, "r²SCAN": 1.71}, {"member": "Os_Ti", "note": "Its own record has further notes.", "HSE06": 2.33, "DD-r²SCAN": 2.4, "HISS": 2.76, "r²SCAN": 1.69}, {"member": "Ir_Ti", "note": "Its own record has further notes.", "HISS": 1.87, "r²SCAN": 1.01}, {"member": "Pt_Ti", "note": "Its own record has further notes.", "HSE06": 0.65, "DD-r²SCAN": 0.71, "HISS": 0.96}, {"member": "Au_Ti", "note": "0 is never the stable charge. Its own record has further notes. ", "HSE06": 1.76, "DD-r²SCAN": 1.77, "HISS": 2.17, "r²SCAN": 1.15}, {"member": "Hg_Ti", "note": "+1 is never the stable charge. 0 is never the stable charge. Its own record has further notes.", "DD-r²SCAN": 0.93}]}, {"quantity": "the mean of the two charges' relaxation energies, in eV", "methods_and_checks": ["DFT, in supercells of 120 to 224 sites, with the screened hybrid HSE06, r²SCAN with 1/ε∞ of exact exchange (DD-r²SCAN), the middle-range hybrid HISS and plain r²SCAN. Each has its own band edges and its own curves, along the line between the two charges' minima. A small v is a vacancy. These missed their lab check: 20 in HSE06, mostly in GaN, were too large by 0.17 eV on average (53% of their mean), as an offset and not a factor, though changes within a host were good to 28%."], "members": [{"member": "Al_Ti", "note": "Its own record has further notes. HSE06's, DD-r²SCAN's and HISS's rest on an extended curve."}, {"member": "V_Ti", "note": "Its own record has further notes. r²SCAN's rests on an extended curve.", "DD-r²SCAN": 1.22}, {"member": "Cr_Ti", "note": "Its own record has further notes. r²SCAN's rests on an extended curve.", "DD-r²SCAN": 1.01, "HISS": 1.16, "r²SCAN": 0.86}, {"member": "Mn_Ti", "note": "Its own record has further notes. HSE06's, DD-r²SCAN's and HISS's rest on an extended curve.", "DD-r²SCAN": 1.07, "HISS": 1.37}, {"member": "Fe_Ti", "note": "+1 is never the stable charge. Its own record has further notes. HSE06's, DD-r²SCAN's, HISS's and r²SCAN's rest on an extended curve.", "HSE06": 1.15, "DD-r²SCAN": 1.09}, {"member": "Co_Ti", "note": "+1 is never the stable charge. Its own record has further notes. HSE06's, DD-r²SCAN's, HISS's and r²SCAN's rest on an extended curve.", "HSE06": 1.17, "DD-r²SCAN": 1.12, "HISS": 1.74, "r²SCAN": 0.62}, {"member": "Ni_Ti", "note": "+1 is never the stable charge. Its own record has further notes. HSE06's, DD-r²SCAN's and HISS's rest on an extended curve.", "HSE06": 1.09, "DD-r²SCAN": 1.07}, {"member": "Cu_Ti", "note": "Its own record has further notes. HSE06's, DD-r²SCAN's and HISS's rest on an extended curve.", "HSE06": 1.16, "DD-r²SCAN": 1.15, "HISS": 1.34}, {"member": "Ga_Ti", "note": "Its own record has further notes. HSE06's, DD-r²SCAN's and HISS's rest on an extended curve."}, {"member": "Mo_Ti", "note": "Its own record has further notes. r²SCAN's rests on an extended curve.", "HSE06": 0.89, "DD-r²SCAN": 0.85, "HISS": 1.05, "r²SCAN": 0.62}, {"member": "Tc_Ti", "note": "Its own record has further notes.", "HSE06": 0.93, "DD-r²SCAN": 0.89, "r²SCAN": 0.71}, {"member": "Ru_Ti", "note": "Its own record has further notes.", "HSE06": 0.85, "DD-r²SCAN": 0.83, "HISS": 0.91}, {"member": "Pd_Ti", "note": "Its own record has further notes. HSE06's, DD-r²SCAN's and HISS's rest on an extended curve.", "HSE06": 1.02, "HISS": 1.22}, {"member": "Ag_Ti", "note": "Its own record has further notes.", "HSE06": 0.86, "DD-r²SCAN": 0.82}, {"member": "Ta_Ti", "note": "Its own record has further notes. HSE06's, DD-r²SCAN's and HISS's rest on an extended curve.", "DD-r²SCAN": 0.69}, {"member": "W_Ti", "note": "Its own record has further notes. HSE06's, DD-r²SCAN's and HISS's rest on an extended curve.", "HSE06": 0.87, "DD-r²SCAN": 0.76, "HISS": 1.11}, {"member": "Re_Ti", "note": "Its own record has further notes.", "HSE06": 0.83, "HISS": 0.97}, {"member": "Os_Ti", "note": "Its own record has further notes. r²SCAN's rests on an extended curve.", "DD-r²SCAN": 0.86, "HISS": 0.94, "r²SCAN": 0.76}, {"member": "Ir_Ti", "note": "Its own record has further notes.", "HSE06": 0.71, "DD-r²SCAN": 0.69}, {"member": "Pt_Ti", "note": "Its own record has further notes. r²SCAN's rests on an extended curve.", "HSE06": 0.82, "HISS": 1.03}, {"member": "Au_Ti", "note": "0 is never the stable charge. Its own record has further notes. ", "HSE06": 1.07, "DD-r²SCAN": 1.02, "r²SCAN": 0.85}, {"member": "Hg_Ti", "note": "+1 is never the stable charge. 0 is never the stable charge. Its own record has further notes. r²SCAN's rests on an extended curve.", "HISS": 1.03, "r²SCAN": 0.75}]}, {"quantity": "the classical barrier to capturing an electron, in eV, where the level is in the gap and the curves give one under 2.5", "methods_and_checks": ["DFT, in supercells of 120 to 224 sites, with the screened hybrid HSE06, r²SCAN with 1/ε∞ of exact exchange (DD-r²SCAN), the middle-range hybrid HISS and plain r²SCAN. Each has its own band edges and its own curves, along the line between the two charges' minima. A small v is a vacancy. These missed their lab check: half of 16 in HSE06 were 0.12 to 2.3 eV where the measured activation energy is under 0.09, so a high one doesn't show that the real capture is slow."], "members": [{"member": "Al_Ti", "note": "Its own record has further notes. HSE06's, DD-r²SCAN's and HISS's rest on an extended curve."}, {"member": "V_Ti", "note": "Its own record has further notes. HSE06's, DD-r²SCAN's, HISS's and r²SCAN's rest on an extended curve.", "HSE06": 0.03, "DD-r²SCAN": 0.04, "r²SCAN": 0.01}, {"member": "Cr_Ti", "note": "Its own record has further notes."}, {"member": "Mn_Ti", "note": "Its own record has further notes."}, {"member": "Fe_Ti", "note": "+1 is never the stable charge. Its own record has further notes. HSE06's, DD-r²SCAN's and HISS's rest on an extended curve."}, {"member": "Co_Ti", "note": "+1 is never the stable charge. Its own record has further notes. HISS's rests on an extended curve."}, {"member": "Ni_Ti", "note": "+1 is never the stable charge. Its own record has further notes."}, {"member": "Cu_Ti", "note": "Its own record has further notes. HSE06's, DD-r²SCAN's and HISS's rest on an extended curve."}, {"member": "Ga_Ti", "note": "Its own record has further notes. HSE06's, DD-r²SCAN's and HISS's rest on an extended curve."}, {"member": "Mo_Ti", "note": "Its own record has further notes. DD-r²SCAN's, HISS's and r²SCAN's rest on an extended curve.", "HSE06": 0.0, "DD-r²SCAN": 0.01, "HISS": 0.02, "r²SCAN": 0.03}, {"member": "Tc_Ti", "note": "Its own record has further notes. DD-r²SCAN's rests on an extended curve."}, {"member": "Ru_Ti", "note": "Its own record has further notes. HSE06's, DD-r²SCAN's, HISS's and r²SCAN's rest on an extended curve.", "r²SCAN": 0.04}, {"member": "Pd_Ti", "note": "Its own record has further notes."}, {"member": "Ag_Ti", "note": "Its own record has further notes. HSE06's, DD-r²SCAN's, HISS's and r²SCAN's rest on an extended curve."}, {"member": "Ta_Ti", "note": "Its own record has further notes. HSE06's, DD-r²SCAN's and HISS's rest on an extended curve.", "HSE06": 0.07, "DD-r²SCAN": 0.03, "HISS": 0.02}, {"member": "W_Ti", "note": "Its own record has further notes. HSE06's, DD-r²SCAN's and HISS's rest on an extended curve.", "DD-r²SCAN": 0.05, "HISS": 0.03}, {"member": "Re_Ti", "note": "Its own record has further notes. HSE06's and DD-r²SCAN's rest on an extended curve.", "HSE06": 0.03, "DD-r²SCAN": 0.06, "HISS": 0.08, "r²SCAN": 0.0}, {"member": "Os_Ti", "note": "Its own record has further notes. HSE06's, DD-r²SCAN's, HISS's and r²SCAN's rest on an extended curve.", "HSE06": 0.02, "DD-r²SCAN": 0.02, "HISS": 0.06, "r²SCAN": 0.01}, {"member": "Ir_Ti", "note": "Its own record has further notes."}, {"member": "Pt_Ti", "note": "Its own record has further notes."}, {"member": "Au_Ti", "note": "0 is never the stable charge. Its own record has further notes. HSE06's, DD-r²SCAN's, HISS's and r²SCAN's rest on an extended curve.", "r²SCAN": 0.02}, {"member": "Hg_Ti", "note": "+1 is never the stable charge. 0 is never the stable charge. Its own record has further notes."}]}, {"quantity": "the classical barrier to capturing a hole, in eV, where the level is in the gap and the curves give one under 2.5", "methods_and_checks": ["DFT, in supercells of 120 to 224 sites, with the screened hybrid HSE06, r²SCAN with 1/ε∞ of exact exchange (DD-r²SCAN), the middle-range hybrid HISS and plain r²SCAN. Each has its own band edges and its own curves, along the line between the two charges' minima. A small v is a vacancy. These missed their lab check: half of 16 in HSE06 were 0.12 to 2.3 eV where the measured activation energy is under 0.09, so a high one doesn't show that the real capture is slow."], "members": [{"member": "Al_Ti", "note": "Its own record has further notes. HSE06's, DD-r²SCAN's and HISS's rest on an extended curve."}, {"member": "V_Ti", "note": "Its own record has further notes.", "HISS": 0.06, "r²SCAN": 0.08}, {"member": "Cr_Ti", "note": "Its own record has further notes. r²SCAN's rests on an extended curve.", "HSE06": 0.01, "DD-r²SCAN": 0.01, "HISS": 0.03, "r²SCAN": 0.03}, {"member": "Mn_Ti", "note": "Its own record has further notes. HSE06's, DD-r²SCAN's and HISS's rest on an extended curve.", "HISS": 0.07}, {"member": "Fe_Ti", "note": "+1 is never the stable charge. Its own record has further notes. DD-r²SCAN's rests on an extended curve.", "DD-r²SCAN": 0.07, "r²SCAN": 0.07}, {"member": "Co_Ti", "note": "+1 is never the stable charge. Its own record has further notes. HSE06's, DD-r²SCAN's and HISS's rest on an extended curve.", "HISS": 0.07}, {"member": "Ni_Ti", "note": "+1 is never the stable charge. Its own record has further notes. HSE06's, DD-r²SCAN's and HISS's rest on an extended curve.", "HISS": 0.04}, {"member": "Cu_Ti", "note": "Its own record has further notes. HSE06's, DD-r²SCAN's and HISS's rest on an extended curve.", "HISS": 0.05}, {"member": "Ga_Ti", "note": "Its own record has further notes. HSE06's, DD-r²SCAN's and HISS's rest on an extended curve."}, {"member": "Mo_Ti", "note": "Its own record has further notes."}, {"member": "Tc_Ti", "note": "Its own record has further notes. HSE06's, DD-r²SCAN's, HISS's and r²SCAN's rest on an extended curve.", "r²SCAN": 0.04}, {"member": "Ru_Ti", "note": "Its own record has further notes.", "r²SCAN": 0.05}, {"member": "Pd_Ti", "note": "Its own record has further notes. HSE06's, DD-r²SCAN's and HISS's rest on an extended curve.", "HISS": 0.05}, {"member": "Ag_Ti", "note": "Its own record has further notes.", "HSE06": 0.01, "DD-r²SCAN": 0.0, "HISS": 0.0, "r²SCAN": 0.07}, {"member": "Ta_Ti", "note": "Its own record has further notes."}, {"member": "W_Ti", "note": "Its own record has further notes. HSE06's, DD-r²SCAN's and HISS's rest on an extended curve."}, {"member": "Re_Ti", "note": "Its own record has further notes. HSE06's, DD-r²SCAN's, HISS's and r²SCAN's rest on an extended curve."}, {"member": "Os_Ti", "note": "Its own record has further notes."}, {"member": "Ir_Ti", "note": "Its own record has further notes.", "r²SCAN": 0.07}, {"member": "Pt_Ti", "note": "Its own record has further notes. DD-r²SCAN's and HISS's rest on an extended curve.", "HSE06": 0.0, "DD-r²SCAN": 0.0, "HISS": 0.0, "r²SCAN": 0.05}, {"member": "Au_Ti", "note": "0 is never the stable charge. Its own record has further notes. ", "r²SCAN": 0.03}, {"member": "Hg_Ti", "note": "+1 is never the stable charge. 0 is never the stable charge. Its own record has further notes. DD-r²SCAN's rests on an extended curve.", "HSE06": 0.0, "DD-r²SCAN": 0.0, "HISS": 0.03, "r²SCAN": 0.05}]}]}